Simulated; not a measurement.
{"formula": "Ca3Cu4Zn4", "space_group": "I-43m", "property": "phonon-limited electrical resistivity", "method": {"name": "Harmonic phonons and their coupling to the electrons by linear response in r²SCAN, without spin–orbit coupling, and then the Boltzmann equation, whose result our own script scales to the converged plasma energy", "program": "dft", "known_error": "In our tests it gave 0.35 to 1.6 times the measured resistivities of 37 compounds, and typically 0.85 times."}, "notes": ["The mesh of phonons stands for a supercell 13 Å wide. The electrons' smearing of 0.4 eV, with which the phonons were calculated, can hide a weak charge-density wave. For the sums over the Fermi surface, the phonons and their coupling were interpolated onto a much denser mesh.", "The wire is a square one along an edge of the cubic cell, whose walls scatter every electron diffusely. Wires in other directions may differ: in our two tests on cubic metals, they gave up to 7% more in NiAl, and about twice as much in ReO₃.", "In our tests on 20 superconductors, λ in r²SCAN was typically 1.5 times the value inferred from experiment."], "caution": "Some of these results are doubtful; see the notes after them.", "values": {"resistivity_300K_microohm_cm": 24, "resistivity_rise_300K_percent_per_K": 0.35, "resistivity_77K_microohm_cm": 4.4, "resistivity_of_8nm_wire_along_best_of_three_axes_300K_microohm_cm": 50, "current_weighted_mean_free_path_300K_nm": 10, "drude_lifetime_300K_fs": 16, "electronic_thermal_conductivity_by_wiedemann_franz_300K_W_per_m_K": 30, "plasma_energy_eV": 3.5, "root_mean_square_fermi_speed_1e6_m_per_s": 0.53, "states_of_both_spins_at_fermi_level_per_eV_per_atom": 0.32, "electron_phonon_coupling_lambda": 0.24, "transport_electron_phonon_coupling": 0.25, "phonon_energy_below_which_half_of_the_transport_coupling_lies_meV": 13, "phonon_energy_below_which_half_of_the_resistivity_at_77K_lies_meV": 11}, "structure": {"cell": {"a": 7.468}, "sites": [["Ca", "6b", 0, 0.5, 0.5], ["Cu", "8c", 0.12, 0.12, 0.12], ["Zn", "8c", 0.3015, 0.3015, 0.3015]], "relaxed_in": "r²SCAN", "starting_structure": "a calculated one from the Alexandria database"}, "ground_state": {"method": "r²SCAN", "program": "dft", "energy_above_hull_meV_per_atom": 26, "magnetic_order": "none"}, "notes_on_the_results": {"notes": ["The density of states is averaged over much less than 0.1 eV, and a mean over that range differs from it.", "In μΩ cm, the resistivity is 1207 times the transport coupling, λ_tr, over the square of the plasma energy in eV, times 0.97 for how fully 300 K excites the phonons, and times 1.03 for the rest: the current favours the states that scatter least, and the bands change within kT of the Fermi level. The rise with temperature and the value at 77 K are by Ziman's formula, which at 77 K lay 10 to 80% above the full Boltzmann equation in our tests.", "The mean free path isn't scaled to the converged plasma energy, and its convergence with the mesh for the Fermi surface wasn't checked. With an eighth of the points on the mesh for the Fermi surface, the resistivity comes out within 1%, and the wire's differs by 1%. The full mesh's density of states is within 3% of the converged one. The phonons' own mesh wasn't refined."]}, "run_times": {"this_property": ["r²SCAN single point, 2 runs (11 atoms): 4 s (4×4×4 k-mesh) and 11 s (8×8×8 k-mesh) on 4 vCPUs (AMD EPYC 9R45).", "r²SCAN relaxation (11 atoms, 6×6×6 k-mesh, 2 steps): 14 s on 4 vCPUs (Intel Xeon Platinum 8488C).", "r²SCAN DFPT electron–phonon coupling with its ground state, Boltzmann resistivity and Eliashberg equations (11 atoms, 6×6×6 k-mesh, 2×2×2 q-mesh, 14×14×14 fine k- and q-mesh): 12 min on 60 vCPUs (AMD EPYC).", "Together these used 12 vCPU-hours."]}}